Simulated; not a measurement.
{"formula": "BiCuPdSe3", "space_group": "P2_12_12_1", "property": "refractive index and optical absorption", "method": {"name": "r²SCAN by independent particles, moved to HSE06's gap, without excitons, local fields, phonons or spin–orbit coupling", "program": "dft", "known_error": "In our tests on 54 crystals with direct gaps over 1.2 eV, it missed the refractive index measured below the gap by 3% on average, while Abbe numbers were about a quarter too high, and absorption near the edge was often only half the measured."}, "notes": ["The onsets share the error of HSE06's gap. In our tests on nine compounds of Pd, Pt or Ir without moments, none an oxide, fluoride or chloride, HSE06 missed the measured gap by 0.3 eV on average, either way.", "Coordinates of k are in the reciprocal axes of the conventional cell.", "The remaining notes are on the crystal's structure and ground state.", "r²SCAN puts Cu's and Ag's filled d levels too high, so such a compound's gap is typically 0.6 to 1.1 eV too narrow, and can close."], "caution": "Some of these results are doubtful; see the notes after them.", "values": {"refractive_index_at_long_wavelengths": 4.26, "electronic_permittivity": 18.2, "refractive_index_at_589_nm": 4.39, "refractive_index_at_589_nm_by_polarisation": {"along a": 4.2, "along b": 4.45, "along c": 4.57}, "birefringence_at_long_wavelengths": 0.455, "birefringence_at_589_nm": 0.374, "abbe_number": null, "onset_of_direct_absorption_at_1_per_μm_eV": 1.22, "onset_above_band_gap_eV": 0.22, "onset_of_direct_absorption_at_10_per_μm_eV": 1.36, "direct_absorption_at_589_nm_per_μm": 55, "efficiency_of_an_ideal_solar_cell_0.5_μm_thick_by_direct_absorption_percent": 26.1}, "structure": {"cell": {"a": 5.125, "b": 8.054, "c": 13.437}, "sites": [["Bi", "4a", 0.0879, 0.1216, 0.1326], ["Cu", "4a", 0.0301, 0.1147, 0.4393], ["Pd", "4a", 0.0068, 0.6342, 0.7503], ["Se", "4a", 0.2284, 0.1331, 0.9124], ["Se", "4a", 0.2331, 0.6331, 0.9142], ["Se", "4a", 0.2463, 0.3822, 0.7026]], "relaxed_in": "r²SCAN", "starting_structure": "a measured one from the Crystallography Open Database"}, "ground_state": {"method": "r²SCAN", "program": "dft", "energy_above_hull_meV_per_atom": 0, "magnetic_order": "none"}, "notes_on_the_results": {"notes": ["Every transition is moved up by 0.54 eV, which makes the least direct gap 1.07 eV, as in HSE06. The band gap in HSE06 is 1.00 eV, and without phonons nothing is absorbed between the two.", "The transition across r²SCAN's least direct gap, at a point near k = (0.32, 0, 0), is forbidden or nearly so: its Kane energy 2|p|²/m is under 0.01 eV. The first transition at that point whose mean Kane energy is 1 eV or more lies 0.99 eV higher.", "Some polarisation reaches 1 per μm at 1.20 eV, and at 1.29 eV all of them do, a spread of 0.09 eV. By axis, it is first reached at 1.22 eV along a, 1.20 eV along b and 1.29 eV along c.", "Up to 8 eV, the mean ε₂, smoothed, has peaks of 23 at 1.6 eV and 23 at 2.1 eV.", "Light of 589 nm lies above the direct gap, so the index there is the real part of a complex one, which we haven't tested and which can change fast with the wavelength. The mean index doesn't rise from 656 nm to 486, where it is 4.98 and 3.62, so it has no Abbe number.", "Sunlight (AM1.5G) offers 48.1 mA/cm² above the band gap of 1.00 eV, of which a film 500 nm thick on a mirror, with no reflection at its front, absorbs 40.0 by direct transitions. With only the radiative loss of a perfect absorber with that gap, a film's efficiency would be 26.1%. That is as uncertain as the absorption near the edge.", "The shift exceeds the gap that it corrects, so the strength of the absorption near the edge is uncertain. If p, d or f levels of Bi form a band edge, spin–orbit coupling mixes them, which can brighten a weak or forbidden transition, though not one that parity forbids, and can shrink the spread between polarisations.", "Spin–orbit coupling, which is left out, narrows the least direct gap by 0.22 eV, and may move the onsets by as much.", "The remaining notes are on the crystal's structure and ground state.", "The ground state's band edges weren't searched for again with spin–orbit coupling, so its gap with that may be too wide."]}, "run_times": {"this_property": ["HSE06 single point with band energies (24 atoms, 30 k-points, bands at 14 k-points): 3.5 min on 32 vCPUs (AMD EPYC).", "r²SCAN single point with independent-particle optics (24 atoms, 60 k-points, 123 empty bands): 31 min on 16 vCPUs (AMD EPYC).", "r²SCAN single point with independent-particle optics (24 atoms, 60 k-points, 1 k-point for the optics, 55 empty bands): 3.7 min on 4 vCPUs (AMD EPYC).", "Together these used 10 vCPU-hours."]}}